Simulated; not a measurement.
{"formula": "Hf3Co2RhAl3", "space_group": "P-62m", "property": "magnetic moments under pressure", "method": {"name": "r²SCAN, from cells of slightly less and more volume with the shape and atoms relaxed, at 0 K", "program": "dft", "known_error": "In our tests of r²SCAN on three strongly magnetic metals, the net moment's fall with pressure was within 12% of the measured one in two of them, but three times too small in YFe₂, and in 29 crystals whose d ln m/d ln V was 1 or more, another meta-GGA found no magnetic order in half, and typically differed by a factor of two in the rest."}, "notes": ["The values leave out spin–orbit coupling.", "The remaining notes are on the crystal's structure and ground state.", "r²SCAN puts the magnetic metals Cr, Fe and Co too low in energy beside many of their compounds, so one that has been made can seem unstable, most of all where that element is among its competing phases.", "r²SCAN can give a metal moments that are too large, or that the real one lacks, and can choose the wrong order."], "values": {"log_moment_slope_with_log_volume": 3.1, "hydrostatic_bulk_modulus_GPa": 152}, "structure": {"cell": {"a": 7.014, "c": 3.357}, "sites": [["Hf", "3f", 0.409, 0, 0], ["Co", "2d", "1/3", "2/3", 0.5], ["Rh", "1a", 0, 0, 0], ["Al", "3g", 0.7359, 0, 0.5]], "relaxed_in": "r²SCAN", "starting_structure": "a calculated one from the Open Quantum Materials Database"}, "ground_state": {"method": "r²SCAN", "program": "dft", "energy_above_hull_meV_per_atom": 20, "magnetic_order": "antiferromagnetic"}, "notes_on_the_results": {"notes": ["With 2% less and more volume (steps of 0.02 in ln V), and the shape and atoms relaxed, in the same magnetic order, the pressure changes by +3.17 and −2.91 GPa, which is a bulk modulus of 152 GPa. Each 1% of volume changes a by 0.28% and c by 0.45%.", "The integral of the spin density's size, which is 0.31 μB per atom, changes by −6.21% when squeezed and by +6.18% when stretched, so d ln m/d ln V is 3.10."]}, "run_times": {"this_property": ["r²SCAN relaxation in a fixed cell, 5 runs (9 atoms, 735 k-points, spin-polarised): from 19 s (1 step) to 57 s (3 steps) on 16 vCPUs (Intel Xeon), summing to 3.2 min."]}}